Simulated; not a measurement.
{"fragment": "Ru(CH3C(O)CC(CH3)O)", "formula": "RuC5H6O2", "face": "CsCl-type RuSi(110)", "about": "Part of a network of reactions for the thermal atomic layer deposition of RuSi on itself. The slab was cut from the crystal at rev-vdW-DF2's lattice (a = 2.931 Å), and is 6.3 Å thick, with its lowest 50% of atoms held and Ru and Si outermost. In rev-vdW-DF2 it had the lowest surface energy of 8 endings of 5 low-index faces that aren't polar, each in its smallest cell, at chemical potentials midway between those of the film's equilibria with its two neighbouring solids. In rev-vdW-DF2's tests of this slab with Cl, CO and an adatom, a finer k-mesh than the energies' moved an energy of adsorption by up to 0.03 eV (1.5%), a wider cell (where the site was the same) by 0.02 eV (1.1%), and more held layers by 0.04 eV (2.2%), where the percentages are of those energies' mean size. The film is taken to be this form of the crystal, though it may grow in another, or be amorphous.", "method": "Plane-wave PAW DFT. rev-vdW-DF2 made the structures and vibrations, from starts that learned potentials proposed, and r²SCAN+rVV10, optB88-vdW and RPBE are single points on those structures. optB88-vdW is close kin to rev-vdW-DF2, so their agreement shows little, and RPBE has no dispersion, so it binds large fragments too weakly. A star marks what is adsorbed. Each fragment is alone in its cell on a clean face, where a film that grows is crowded and rough. Energies are electronic, with no zero-point energy unless they say so. The slab is Ru32Si32, with its lowest 32 atoms held, in a cell of 0.97 nm² by 25 Å, with a dipole correction. Its k-mesh is 2×2 shifted for structures and 3×3 for energies, which are extrapolated from a Gaussian smearing of 0.2 eV. Each energy had a search for lower electronic states. rev-vdW-DF2's also tested for a magnet, and the other methods have spin only where it found one. Free molecules and solids were relaxed in rev-vdW-DF2 too, in cells and meshes of their own, and each method has one cutoff for them and the slab. Atoms count as bonded within 1.22 times the sum of their covalent radii plus 0.1 Å, and hollows of different stacking aren't told apart. Wavenumbers are with the slab held still, so by the reduced mass the stretch of a bond to one of its atoms is too low, by up to about half where that atom is much the lighter.", "search": "The learned potential PET-MAD relaxed 112 starts, which were made by docking it at random sites. It then tried 96 changes to the lowest. Another learned potential relaxed 144 more starts. DFT relaxed 3 of the proposed structures.", "known_errors": ["Against 9 binding energies of H, O and small molecules on Ru, Rh and Ir, derived from measurements, the mean absolute error was 0.33 eV (29% of the mean size) in rev-vdW-DF2, 0.49 (43%) in r²SCAN+rVV10, 0.33 (29%) in optB88-vdW and 0.29 (25%) in RPBE. In rev-vdW-DF2, all of them were too strong. RPBE's error is mostly that of NH₃ and two alkanes, which it binds too weakly or not at all. In rev-vdW-DF2, 7 differences between them of over 0.2 eV (0.61 on average) were 25% off, and 100% had the right sign. So rev-vdW-DF2 missed our pass mark (0.2 eV and 25%, with differences under 50% off and 85% right in sign). Trends between faces are barely tested. No measured case had a halogen, a precursor or a large ligand, or was on Mo or a compound.", "In all 26 whole reactions that were checked against tabulated enthalpies (of metal halides, carbonyls and RuO₄), all four methods put the way from the gaseous precursor to the film too far uphill, by a mean 1.6 to 1.9 eV a molecule (47% to 57% of the mean size). Their spread doesn't show this error, and how it's shared among the steps is unknown.", "A random 75 early fragments were searched again, about three times as hard and from another seed. In rev-vdW-DF2 that found a state over 0.1 eV lower (3% of a mean formation energy) in 6 of them, by at most 0.8 eV. The larger ones among them had had about 50 to 65 starts on PET-MAD, where later ones have 112."], "first_starts_that_became_something_else_on_PET-MAD": {"RuO(CH3CCC(CH3)O)*": 1}, "formation_energy_eV": {"reaction": "Ru(solid) + 5 CH4(g) + 2 H2O(g) → Ru(CH3C(O)CC(CH3)O)* + 9 H2(g)", "rev-vdW-DF2": 5.99, "r²SCAN+rVV10": 6.58, "optB88-vdW": 5.84, "RPBE": 7.89, "range": "2.05 eV, 31% of their mean size (0.74 eV without RPBE)", "signs": "agree"}, "in_rev-vdW-DF2": {"bonded": "Ru to 2 Ru and 2 Si; C to 1 Ru; O to 1 Ru", "bonds_to_the_slab_Å": {"Ru1–Si(s)": [2.3, 2.37], "Ru1–Ru(s)": [2.67, 2.82], "C8–Ru(s)": [2.13], "O14–Ru(s)": [2.12]}, "own_bonds_Å": {"Ru1–C6": 2.11, "C2–C6": 1.49, "Ru1–O7": 2.06, "C6–O7": 1.33, "Ru1–C8": 2.11, "C6–C8": 1.48, "C8–C9": 1.45, "C9–C10": 1.5, "C9–O14": 1.27}, "bader_charge_e": -0.85, "bader_charges_e": {"Ru1": -0.07, "C2": 0.02, "C6": 0.57, "O7": -1.0, "C8": -0.29, "C9": 0.8, "C10": 0.01, "O14": -1.09}, "work_function_eV": {"clean": 5.14, "with_it": 4.59}, "d_band_centre_of_the_bonded_atoms_when_clean_eV": -1.33, "largest_move_of_a_slab_atom_Å": 0.22, "wavenumbers_cm-1": "68 84 95 111 138 149 164 170 182 210 247 262 332 373 401 482 536 559 610 615 827 910 962 985 989 997 1200 1247 1308 1333 1351 1399 1403 1413 1418 1466 2916 2944 2970 3013 3016 3060", "poses_and_their_eV_above_it_on_the_structures_mesh": [["Ru to 2 Ru and 2 Si; C to 1 Ru; O to 1 Ru", 0.0], ["Ru to 2 Ru and 2 Si; C to 1 Ru; O to 1 Ru", 0.15], ["Ru to 2 Ru and 2 Si; C to 1 Ru; O to 1 Si", 0.25]], "structure_Å": "Ru1 0.00 0.00 1.67; C2 -2.94 -0.40 3.15; H3 -3.39 -0.05 4.09; H4 -2.75 -1.48 3.24; H5 -3.67 -0.21 2.34; C6 -1.66 0.34 2.93; O7 -0.59 -0.02 3.64; C8 -1.40 1.52 2.08; C9 -0.84 2.71 2.69; C10 -1.00 2.94 4.16; H11 -0.61 2.09 4.73; H12 -0.50 3.87 4.45; H13 -2.08 3.03 4.40; O14 -0.28 3.65 2.04; Si(s) 0.92 1.43 0.02; Si(s) -1.03 -1.24 0.03; Ru(s) 1.62 -1.06 -0.16; Ru(s) -1.79 1.39 -0.01; Ru(s) -0.06 3.71 -0.07"}, "run_times": ["a search for a fragment's poses with the learned potential PET-MAD (78 atoms): 649 s on 16 vCPUs (AMD EPYC).", "relaxations with a learned potential, and not DFT (78 atoms): 30 s on one shared H100.", "rev-vdW-DF2 relaxation of a slab, 4 runs (64 to 78 atoms): 22 to 534 s each on 16 vCPUs (AMD EPYC, Intel Xeon).", "rev-vdW-DF2 single point on a slab, with a search for lower electronic states, 3 runs (64 to 78 atoms): 13 to 181 s each on 16 vCPUs (AMD EPYC).", "r²SCAN+rVV10 single point on a slab, with a search for lower electronic states, 2 runs (64 to 78 atoms): 79 to 203 s each on 16 vCPUs (AMD EPYC, Intel Xeon).", "optB88-vdW single point on a slab, with a search for lower electronic states, 2 runs (64 to 78 atoms): 22 to 82 s each on 16 vCPUs (AMD EPYC, Intel Xeon).", "RPBE single point on a slab, with a search for lower electronic states, 2 runs (64 to 78 atoms): 19 to 41 s each on 16 vCPUs (AMD EPYC, Intel Xeon).", "rev-vdW-DF2 force constants of an adsorbate by finite differences in the DFT code, 3 runs (78 atoms): 351 to 1,130 s each on 16 vCPUs (AMD EPYC, Intel Xeon)."]}